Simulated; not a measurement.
{"formula": "SbP5O15", "space_group": "P2_1/m", "property": "relaxed structure and formation energy", "method": {"name": "r²SCAN+rVV10", "program": "dft", "known_error": "On layered crystals in our tests, it missed measured formation enthalpies by 0.08 eV per atom and volumes by 1.9% on average. Its competing phases and elements may have used any of our builds. Put on one zero, their energies agreed within 0.13 meV per atom in nine of ten, but about one magnetic run in fifty ended in another state."}, "notes": ["The values with spin–orbit coupling rest on a further run, with no atom moved. All the others leave it out.", "The hull is built from a list of measured and predicted phases of these elements, in the same method. Most of those were relaxed by a learned potential and then loosely by DFT, which in a few left the potential's cell as it was.", "A label such as P1 counts that element's sites, in the structure's order.", "The formation energy is relative to rhombohedral Sb, black P (measured enthalpies usually start from red P or else from white P, which lies higher) and O₂ molecules.", "The gap in r²SCAN+rVV10 is typically 20 to 30% too narrow, by our tests."], "caution": "Some of these results are doubtful; see the notes after them.", "values": {"formation_energy_eV_per_atom": -2.009, "energy_above_hull_meV_per_atom": 96, "cohesive_energy_eV_per_atom": 5.02, "band_gap_eV": 1.61, "gap_is_direct": false, "least_direct_gap_eV": 1.66, "density_g_per_cm3": 3.17, "volume_Å3_per_atom": 12.88, "magnetic_order": "none", "formation_energy_with_spin_orbit_eV_per_atom": -2.007, "band_gap_with_spin_orbit_eV": 1.62, "least_direct_gap_with_spin_orbit_eV": 1.67, "dimensions_of_bonding": 2, "is_polar": false, "nearest_neighbours_Å": {"P–O": 1.45, "Sb–O": 1.92}, "neighbours": {"Sb": "6 O (2 at 1.92, 2 at 1.98 and 2 at 1.99 Å) [SbO₆ octahedron, angles 87 to 93°]", "P1": "4 O (2 at 1.46 and 2 at 1.67 Å, the nearest two 127° apart)", "P2": "4 O at 1.45 to 1.68 Å", "P3": "4 O at 1.51 to 1.57 Å", "O1, O2 and O7": "1 P at 1.45 to 1.46 Å", "O3, O5 and O9": "2 P at 1.53 to 1.68 Å (132 to 142° apart)", "O4, O6 and O8": "1 P at 1.51 to 1.58 Å and 1 Sb at 1.92 to 1.99 Å (P–O–Sb 128 to 144°)"}, "lowest_mixture_of_other_formulas": [{"formula": "P2O5", "space_group": "Pnma", "share_of_atoms": 0.667, "formation_energy_eV_per_atom": -2.163, "structure_is_from": "the Materials Project"}, {"formula": "SbO(PO4)", "space_group": "C2/c", "share_of_atoms": 0.333, "formation_energy_eV_per_atom": -1.989, "structure_is_from": "the Materials Project"}], "energy_above_that_mixture_meV_per_atom": 96}, "structure": {"cell": {"a": 5.253, "b": 13.673, "c": 7.707, "beta": 102.22}, "sites": [["Sb", "2a", 0, 0, 0], ["P", "2e", 0.1876, 0.25, 0.4281], ["P", "4f", 0.1755, 0.082, 0.6611], ["P", "4f", 0.4907, 0.1416, 0.0107], ["O", "2e", 0.0494, 0.25, 0.2421], ["O", "2e", 0.4703, 0.25, 0.494], ["O", "2e", 0.5024, 0.25, 0.0783], ["O", "4f", 0.0407, 0.5635, 0.2271], ["O", "4f", 0.0543, 0.1614, 0.5297], ["O", "4f", 0.2368, 0.601, 0.9392], ["O", "4f", 0.2974, 0.5038, 0.6049], ["O", "4f", 0.3038, 0.0848, 0.0991], ["O", "4f", 0.3925, 0.1461, 0.8085]], "relaxed_in": "r²SCAN+rVV10", "before_relaxation": {"source": "a calculated one from the Alexandria database", "space_group": "P2_1/m", "cell": {"a": 5.302, "b": 13.795, "c": 8.407, "beta": 101.16}, "sites": [["Sb", "2a", 0, 0, 0], ["P", "2e", 0.175, 0.25, 0.4628], ["P", "4f", 0.1808, 0.0802, 0.6794], ["P", "4f", 0.4922, 0.1417, 0.0018], ["O", "2e", 0.0244, 0.25, 0.2963], ["O", "2e", 0.4565, 0.25, 0.5175], ["O", "2e", 0.48, 0.25, 0.064], ["O", "4f", 0.0343, 0.558, 0.2147], ["O", "4f", 0.0496, 0.1606, 0.5659], ["O", "4f", 0.2275, 0.6102, 0.9505], ["O", "4f", 0.3058, 0.5033, 0.6221], ["O", "4f", 0.3146, 0.0813, 0.0873], ["O", "4f", 0.3975, 0.1438, 0.8164]]}}, "notes_on_the_results": {"notes": ["DFT reaches this structure both by itself and after a learned potential has taken the relaxation's first steps. No distortion of lower symmetry was looked for, except any that an order of spins or orbitals brings, so the crystal may be unstable against one.", "The crystal's relaxation moved far from the starting structure.", "Through its 6 O, Sb shares corners with 6 P. Through its 4 O, P1 shares corners with 2 P (P–O–P 132°). Through its 4 O, P2 shares corners with 1 Sb and 2 P (P–O–P 132 to 135°). Through its 4 O, P3 shares corners with 2 Sb and 2 P (P–O–P 135 to 142°).", "The strongest bonds, judged by their lengths, form layers, and the shortest contact between those is O–O at 2.73 Å.", "No moments survive from a start with parallel spins.", "The band gap is indirect, from the zone-boundary point k = (0.5, 0, 0) to Γ. The least direct gap lies at Γ. Here k is in the reciprocal axes of the conventional cell."]}, "run_times": {"relaxation_and_ground_state": ["The learned potential PET-MAD, first guess at the structure, which DFT may not use (42 atoms): 22 s on 4 vCPUs (AMD EPYC).", "r²SCAN+rVV10 single point, 2 runs (42 atoms, 24 k-points, spin-polarised): 16 to 25 s each on 16 vCPUs (Intel Xeon).", "r²SCAN+rVV10 single point (42 atoms, 12 k-points): 34 s on 4 vCPUs (Intel Xeon).", "r²SCAN+rVV10 relaxation, 4 runs (42 atoms): from 17 s (24 k-points, 2 steps) to 53 s (24 k-points, 10 steps) on 16 vCPUs (Intel Xeon), summing to 2.2 min.", "r²SCAN+rVV10 single point with band energies, 2 runs (42 atoms, 24 k-points): 30 s (bands at 56 k-points) and 34 s (bands at 42 k-points) on 16 vCPUs (Intel Xeon).", "r²SCAN+rVV10+SOC single point with band energies (42 atoms, 12 k-points, bands at 14 k-points): 35 s on 16 vCPUs (AMD EPYC).", "Together these used 76 vCPU-minutes."]}}